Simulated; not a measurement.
{"formula": "UICl2", "space_group": "Cmcm", "property": "refractive index and optical absorption", "method": {"name": "r²SCAN+rVV10 by independent particles, moved to HSE06's gap, without excitons, local fields, phonons or spin–orbit coupling", "program": "dft", "known_error": "We have no test on magnets, and in our tests on 54 other crystals with direct gaps over 1.2 eV, it missed the refractive index measured below the gap by 3% on average."}, "notes": ["Spin–orbit coupling, which is left out, splits a partly filled f shell, and may change the gap and this spectrum markedly.", "The onsets share the error of HSE06's gap. We have no test on such magnets, and in our tests on four magnetic dioxides of actinides HSE06 missed the measured gap by 0.3 eV on average.", "Coordinates of k are in the reciprocal axes of the conventional cell.", "The remaining notes are on the crystal's structure and ground state.", "A partly filled 5f shell has several states in r²SCAN, and a calculation can end in one that is up to 0.1 eV per atom above the lowest, with another gap and another ranking of the magnetic orders.", "The ground state's moments on uranium are the spins alone, without the orbital moments that spin–orbit coupling brings. The real moments on uranium, and their order, may be quite different, or they may vanish.", "r²SCAN puts the filled 5f levels of uranium too high and the empty ones too low, so the real gap may be much wider than r²SCAN's, as it was by 1.5 to 2 eV in our tests of three dioxides.", "With spin–orbit coupling a gap in r²SCAN+rVV10 is usually too narrow, so it needn't be nearer the real one than the gap without.", "r²SCAN+rVV10 can choose the wrong magnetic order, or give one to a crystal that really has none."], "caution": "The crystal's structure or ground state is in some doubt; see the notes after the results.", "structure": {"cell": {"a": 4.386, "b": 11.794, "c": 8.667}, "sites": [["U", "4c", 0, 0.258, 0.25], ["I", "4c", 0, 0.5523, 0.25], ["Cl", "8f", 0, 0.159, 0.5633]], "relaxed_in": "r²SCAN+rVV10", "starting_structure": "a calculated one from the Alexandria database"}, "values": {"refractive_index_at_long_wavelengths": 2.18, "electronic_permittivity": 4.74, "refractive_index_at_589_nm": 2.31, "refractive_index_at_589_nm_by_polarisation": {"along a": 2.37, "along b": 2.37, "along c": 2.18}, "birefringence_at_long_wavelengths": 0.138, "birefringence_at_589_nm": 0.19, "abbe_number": null, "onset_of_direct_absorption_at_1_per_μm_eV": 2.41, "onset_above_band_gap_eV": 0.17, "onset_of_direct_absorption_at_10_per_μm_eV": 2.72, "direct_absorption_at_589_nm_per_μm": 0, "efficiency_of_an_ideal_solar_cell_0.5_μm_thick_by_direct_absorption_percent": 13.7}, "ground_state": {"method": "r²SCAN+rVV10", "program": "dft", "energy_above_hull_meV_per_atom": 14, "magnetic_order": "ferromagnetic"}, "notes_on_the_results": {"notes": ["Every transition is moved up by 1.10 eV, which makes the least direct gap 2.25 eV, as in HSE06. That is also its band gap, to within 0.02 eV.", "The transition across r²SCAN+rVV10's least direct gap, at the zone-boundary point k = (0, 1, 0), is forbidden or nearly so: its Kane energy 2|p|²/m is under 0.01 eV. The first transition at that point whose mean Kane energy is 1 eV or more lies 2.66 eV higher.", "Some polarisation reaches 1 per μm at 2.36 eV, and at 2.50 eV all of them do, a spread of 0.14 eV. By axis, it is first reached at 2.36 eV along a, 2.43 eV along b and 2.50 eV along c.", "Up to 9 eV, the mean ε₂, smoothed by 0.1 eV, has peaks of 1.5 at 2.8 eV, 1.5 at 4.1 eV and 6.1 at 7.6 eV.", "The mean index rises by 0.2036 from 656 to 486 nm, for an Abbe number of 6.4, which doesn't count, since the crystal absorbs at or near those wavelengths.", "Sunlight (AM1.5G) offers 9.9 mA/cm² above the band gap of 2.24 eV, of which a film 500 nm thick on a mirror, with no reflection at its front, absorbs 7.7. With only the radiative loss of a perfect absorber with that gap, a film's efficiency would be 13.7%.", "In a magnet one shift for all transitions is crude, and those within an ion's own shell, which colour many such crystals, are missing. With uranium, spin–orbit coupling could lower the edge by anything from almost nothing to about 1.2 eV, and no value from this spectrum is corrected for that. If p, d or f levels of uranium and I form a band edge, spin–orbit coupling mixes them, which can brighten a weak or forbidden transition, though not one that parity forbids, and can shrink the spread between polarisations. r²SCAN+rVV10 misplaces the f levels of uranium, so the transitions from or to them are unreliable.", "The remaining notes are on the crystal's structure and ground state.", "The crystal's relaxation moved far from the starting structure.", "The crystal's strongest bonds, judged by their lengths, formed layers before its relaxation, and now form a three-dimensional network."]}, "run_times": {"this_property": ["HSE06 single point with band energies, 2 runs (8 atoms, 45 k-points, bands at 7 k-points, spin-polarised): 2.7 to 3.4 min each on 16 vCPUs (Intel Xeon).", "PBEsol+U single point, 2 runs (8 atoms, 12 k-points, spin-polarised): 8 to 13 s each on 4 vCPUs (Intel Xeon).", "PBEsol+U search for the lowest filling of the orbitals (8 atoms, 12 k-points, spin-polarised, light settings): 15 s on 4 vCPUs (Intel Xeon).", "r²SCAN+rVV10 single point with independent-particle optics, 2 runs (8 atoms, 384 k-points, spin-polarised): 46 s (1 k-point for the optics, 37 empty bands) and 8.9 min (65 empty bands, k·p interpolation between the k-points) on 16 vCPUs (Intel Xeon).", "Together these used 4.2 vCPU-hours."]}}